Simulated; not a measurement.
{"formula": "BaAl2O4", "space_group": "P6_322", "property": "shifts of the vibrations at Γ with pressure", "method": {"name": "harmonic modes at Γ, from force constants by perturbation theory in r²SCAN, in cells with 2% less and more volume, with the shape and atoms relaxed", "program": "The DFT code, with our own scripts for the modes and their slopes", "known_error": "In our tests on 14 insulators without moments, half of 62 measured slopes, all under 10 cm⁻¹ per GPa, were met within 0.4, and nine in ten within 1.1."}, "notes": ["A Grüneisen parameter is −d ln ν/d ln V, and a slope is that times the frequency over the bulk modulus, both at zero pressure and 0 K.", "In our tests, two codes' Grüneisen parameters differed by up to 0.15 for lines above 170 cm⁻¹, and mostly by up to 0.4 for those from 90 to 150, and none under 90 was compared. For a line near 90 cm⁻¹ that pressure softens fast, they were −5.9 and −4.4.", "Polar modes are taken at their transverse frequencies.", "The remaining notes are on the crystal's structure and ground state.", "The gap in r²SCAN is typically 20 to 30% too narrow, by our tests."], "caution": "Some of these results are doubtful; see the notes after them.", "structure": {"cell": {"a": 5.203, "c": 8.894}, "sites": [["Ba", "2b", 0, 0, 0.25], ["Al", "4f", "1/3", "2/3", 0.0541], ["O", "2c", "1/3", "2/3", 0.25], ["O", "6g", 0.6463, 0, 0]], "relaxed_in": "r²SCAN", "starting_structure": "a calculated one from the Materials Project"}, "values": {"highest_mode_slope_cm-1_per_GPa": 8.2, "highest_mode_gruneisen_parameter": 0.79, "least_gruneisen_parameter_of_modes_from_50_cm-1": 0.05, "modes": [{"frequency_cm-1": 63, "symmetry": "E1", "allowed_in": "Raman and infrared", "gruneisen_parameter": 4.7, "slope_cm-1_per_GPa": 3.1, "kinetic_energy_and_motion": "O 91%"}, {"frequency_cm-1": 130, "symmetry": "E1", "allowed_in": "Raman and infrared", "gruneisen_parameter": 2.0, "slope_cm-1_per_GPa": 2.8, "kinetic_energy_and_motion": "O 42%, Ba 39%, Al 19%"}, {"frequency_cm-1": 354, "symmetry": "E1", "allowed_in": "Raman and infrared", "gruneisen_parameter": 0.48, "slope_cm-1_per_GPa": 1.8, "kinetic_energy_and_motion": "O 94%"}, {"frequency_cm-1": 402, "symmetry": "A2", "allowed_in": "infrared", "gruneisen_parameter": 0.05, "slope_cm-1_per_GPa": 0.2, "kinetic_energy_and_motion": "O 66%, Al 34%"}, {"frequency_cm-1": 413, "symmetry": "A1", "allowed_in": "Raman", "gruneisen_parameter": 1.54, "slope_cm-1_per_GPa": 6.8, "kinetic_energy_and_motion": "O 89%"}, {"frequency_cm-1": 416, "symmetry": "E1", "allowed_in": "Raman and infrared", "gruneisen_parameter": 0.14, "slope_cm-1_per_GPa": 0.6, "kinetic_energy_and_motion": "Al 51%, O 48%"}, {"frequency_cm-1": 577, "symmetry": "A1", "allowed_in": "Raman", "gruneisen_parameter": 0.7, "slope_cm-1_per_GPa": 4.3, "kinetic_energy_and_motion": "Al 89%; stretches Al–O"}, {"frequency_cm-1": 639, "symmetry": "E1", "allowed_in": "Raman and infrared", "gruneisen_parameter": 0.91, "slope_cm-1_per_GPa": 6.2, "kinetic_energy_and_motion": "Al 73%, O 27%; stretches Al–O"}, {"frequency_cm-1": 842, "symmetry": "E1", "allowed_in": "Raman and infrared", "gruneisen_parameter": 0.8, "slope_cm-1_per_GPa": 7.2, "kinetic_energy_and_motion": "O 72%, Al 28%; stretches Al–O"}, {"frequency_cm-1": 970, "symmetry": "B1", "allowed_in": "neither Raman nor infrared", "gruneisen_parameter": 0.79, "slope_cm-1_per_GPa": 8.2, "kinetic_energy_and_motion": "O 80%, Al 20%; stretches Al–O"}], "other_modes_as_cm-1_and_gruneisen_parameter": [[77, 1.7], [80, 2.7], [107, 5.7], [132, 2.1], [221, 0.27], [278, 0.53], [302, 0.33], [320, 1.23], [430, 0.24], [451, 1.47], [565, 0.37], [643, 0.91], [807, 0.56], [842, 0.8], [860, 0.49], [922, 0.83]], "bulk_modulus_GPa": 94, "percent_change_of_axes_for_1_percent_of_volume": {"a": 0.38, "c": 0.25}}, "ground_state": {"method": "r²SCAN", "program": "dft", "energy_above_hull_meV_per_atom": 0, "magnetic_order": "none"}, "notes_on_the_results": {"notes": ["Its harmonic spectrum, by frozen waves, has a mode of 62i cm⁻¹ at M, so the crystal may distort at 0 K, and all of this is for the undistorted structure."]}, "run_times": {"this_property": ["r²SCAN relaxation in a fixed cell, 5 runs (14 atoms, 245 k-points): from 5 s (1 step) to 16 s (4 steps) on 16 vCPUs, summing to 42 s.", "r²SCAN DFPT Γ-point phonons with their ground state, 3 runs (14 atoms, 75 k-points): 41 s to 2.0 min each on 16 vCPUs (AMD EPYC), summing to 3.6 min.", "Together these used 69 vCPU-minutes."]}}